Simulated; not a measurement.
{"formula": "U6Fe16Si7C", "space_group": "Fm-3m", "property": "magnetic ground state among collinear orders", "method": {"name": "r²SCAN", "program": "dft", "known_error": "On compounds of Ce, Yb and the actinides in our tests, it told rightly whether a magnet has a net moment or is an antiferromagnet in 29 of 41, and gave moments to 30 of 43 that have no magnetic order. Its competing phases and elements may have used any of our builds. Put on one zero, their energies agreed within 0.13 meV per atom in nine of ten, but about one magnetic run in fifty ended in another state."}, "notes": ["The moments are spins alone, and a site's is that within a sphere whose radius is about 0.4 of its atom's shortest bond.", "A label such as Fe1 counts that element's sites, in the structure's order.", "The values with spin–orbit coupling rest on a further run, with no atom moved and the spins started along c. All the others leave it out. A small change in an actinide's spin doesn't show that the coupling matters little.", "Moments that are too large can reverse the polarisation's sign, as they do in iron.", "r²SCAN puts the magnetic metals Cr, Fe and Co too low in energy beside many of their compounds, so one that has been made can seem unstable, most of all where that element is among its competing phases.", "A partly filled 5f shell has several states in r²SCAN, and a calculation can end in one that is up to 0.1 eV per atom above the lowest, with another gap and another ranking of the magnetic orders. In our tests, r²SCAN's volumes for metals with moments on uranium ran from 4% too small to 7% too large.", "The moments on uranium are the spins alone, without the orbital moment, which opposes the spin and is usually as large or larger. The real moments on uranium, and their order, may be quite different, and in many such metals they vanish.", "In our tests r²SCAN made most magnetic metals' net moments too large, a few by over half. A weak moment can be several times too large, and even a large one may not be real.", "DFT can miss strong correlation in the 5f bands of uranium, so the real states at the Fermi level may be quite different."], "caution": "Some of these results are doubtful; see the notes after them.", "structure": {"cell": {"a": 11.907}, "sites": [["U", "24e", 0.289, 0, 0], ["Fe", "32f", 0.1237, 0.1237, 0.1237], ["Fe", "32f", 0.3254, 0.3254, 0.3254], ["Si", "4a", 0, 0, 0], ["Si", "24d", 0, 0.25, 0.25], ["C", "4b", 0.5, 0.5, 0.5]], "relaxed_in": "r²SCAN", "starting_structure": "a calculated one from the Materials Project"}, "values": {"magnetic_order": "ferrimagnetic", "kind_of_order_is_decided_in_this_method": true, "net_moment_μB_per_formula_unit": 22.01, "magnetisation_T": 0.61, "site_moments_μB": {"U": -1.78, "Fe1": 2.5, "Fe2": 2.33, "Si1": -0.04, "C": 0.27}, "spin_polarisation_at_fermi_level_percent": -36, "with_spin_orbit": {"sizes_of_spin_moments_μB": {"U": 1.62, "Fe": {"from": 2.32, "to": 2.49}, "C": 0.24}, "net_spin_moment_μB_per_formula_unit": 22.89}, "without_it_on_the_same_k_points": {"sizes_of_spin_moments_μB": {"U": 1.77, "Fe": {"from": 2.34, "to": 2.52}, "C": 0.27}, "net_spin_moment_μB_per_formula_unit": 22.36}, "list_of_orders": [{"order": "the ground state's order (spins opposed in none of the Fe2–Fe2 pairs at 2.54 Å, none of the Fe1–Fe2 pairs at 2.55 Å and all of the Fe1–U pairs at 2.87 Å)", "energy_meV_per_magnetic_atom": 0}, {"order": "spins opposed in 1/3 of the Fe2–Fe2 pairs at 2.54 Å, 1/4 of the Fe1–Fe2 pairs at 2.55 Å and all of the Fe1–U pairs at 2.87 Å", "energy_meV_per_magnetic_atom": 31}, {"order": "spins opposed in 1/4 of the Fe2–Fe2 pairs at 2.54 Å, 3/8 of the Fe1–Fe2 pairs at 2.55 Å and all of the Fe1–U pairs at 2.87 Å", "energy_meV_per_magnetic_atom": 35}]}, "ground_state": {"method": "r²SCAN", "program": "dft", "energy_above_hull_meV_per_atom": 50}, "notes_on_the_results": {"notes": ["By their coarse meshes of k-points, the list's energies can be several meV off.", "The polarisation is averaged over about 0.1 eV, and is negative since it favours the minority spin.", "Spins are parallel out to 2.55 Å, and opposed in all of the Fe1–U pairs at 2.87 Å and in none of the Fe1–Fe1 pairs at 2.95 Å.", "This is the lowest state found from 84 collinear starts. The list's distances and energies, per U or Fe atom, are from rougher runs with fewer k-points, on the structure relaxed from parallel spins. Some spins of a parallel start turned over by themselves, so there is no relaxed parallel state to compare with. The list leaves out further states, from +36 up.", "Spin–orbit coupling takes the ground state's density of states at the Fermi level from 0.87 to 1.06 per eV per atom. So large a change may come from a sharp peak, and is then unreliable."]}}